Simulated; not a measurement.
{"formula": "RuMo2Te4", "space_group": "P1", "property": "Mössbauer parameters", "of": {"nucleus": "99Ru"}, "method": {"name": "r²SCAN+rVV10", "program": "dft", "known_error": "In our tests its isomer shifts missed 11 measured ones by 0.06 mm/s on average, of a range of 1.9."}, "notes": ["The parameters are for atoms at rest. Velocities are for the γ ray of 89.4 keV. The coupling is eQVzz, for the excited level's tabulated quadrupole moment Q of +231 mb (Stone, IAEA, INDC(NDS)-0833, 2021). A site's number counts its element's sites in the structure's order.", "The isomer shift is against Ru metal, from the density at the nucleus by a straight line that is fitted to the measured shifts of 11 sites. Four of those are complex ions, which we calculated in salts of our own choice. We haven't compared this nucleus's calculated couplings with measured ones.", "Spin–orbit coupling is left out, which can move the gradients at and beside Te. In our tests it moved some heavy elements' by next to nothing, and Bi's in Bi₂Se₃ by over half.", "Where the asymmetry is near 1, the signs and Vzz's axis say little.", "The remaining notes are on the crystal's structure and ground state.", "The ground state's two gaps alone don't show whether spin–orbit coupling has inverted the bands.", "With spin–orbit coupling a gap in r²SCAN+rVV10 is usually too narrow, unless the bands are inverted, so it needn't be nearer the real one than the gap without."], "caution": "The crystal's structure or ground state is in some doubt; see the notes after the results.", "structure": {"cell": {"a": 7.051, "b": 7.095, "c": 7.111, "alpha": 92.85, "beta": 93.66, "gamma": 94.91}, "sites": [["Ru", "1a", 0, 0, 0], ["Ru", "1a", 0.13, 0.6917, 0.1632], ["Mo", "1a", 0.0845, 0.4937, 0.8184], ["Mo", "1a", 0.2976, 0.8293, 0.8626], ["Mo", "1a", 0.7915, 0.653, 0.9496], ["Mo", "1a", 0.9589, 0.7896, 0.6578], ["Te", "1a", 0.1654, 0.1287, 0.6881], ["Te", "1a", 0.2814, 0.6252, 0.522], ["Te", "1a", 0.33, 0.0272, 0.2009], ["Te", "1a", 0.4191, 0.5072, 0.0341], ["Te", "1a", 0.6686, 0.9776, 0.7855], ["Te", "1a", 0.7424, 0.4486, 0.6138], ["Te", "1a", 0.8242, 0.8535, 0.2853], ["Te", "1a", 0.9182, 0.3547, 0.1436]], "relaxed_in": "r²SCAN+rVV10", "starting_structure": "a calculated one from the Materials Project"}, "values": {"sites": {"Ru1": {"isomer_shift_mm_per_s": -0.44, "quadrupole_coupling_mm_per_s": 0.4, "Vzz_1e21_V_per_m2": 5.15, "asymmetry": 0.83, "Vzz_axis": "towards a neighbouring Ru"}, "Ru2": {"isomer_shift_mm_per_s": -0.42, "quadrupole_coupling_mm_per_s": -0.4, "Vzz_1e21_V_per_m2": -5.2, "asymmetry": 0.57, "Vzz_axis": "at 41° to its shortest bond (to Te)"}}, "mean_isomer_shift_mm_per_s": -0.43}, "ground_state": {"method": "r²SCAN+rVV10", "program": "dft", "energy_above_hull_meV_per_atom": 34, "magnetic_order": "none"}, "notes_on_the_results": {"notes": ["By Löwdin's projections, Ru1's d orbitals hold 7.34 electrons, and dxy + dx²−y² − (dxz + dyz)/2 − dz² is +0.11, with z along the axis of Vzz; Ru2's d orbitals hold 7.33 electrons, and dxy + dx²−y² − (dxz + dyz)/2 − dz² is −0.12, with z along the axis of Vzz. These counts move charge from anions to cations, so they compare only between sites with like neighbours, and to about 0.03 electron. A positive imbalance makes Vzz more positive, but uneven p orbitals, which aren't counted, often outweigh it.", "The remaining notes are on the crystal's structure and ground state.", "The crystal lies 34 meV per atom above another structure of this formula, one built by analogy with a form of RuMo₂Se₄, in space group P-1.", "In r²SCAN+rVV10, a gap as narrow as this crystal's is often half the real one, or less."]}, "run_times": {"this_property": ["r²SCAN+rVV10 single point with electric field gradients (14 atoms, 120 k-points): 34 s on 16 vCPUs (AMD EPYC).", "r²SCAN+rVV10 single point (14 atoms, 120 k-points): 63 s on 16 vCPUs (AMD EPYC).", "Together these used 26 vCPU-minutes."]}}